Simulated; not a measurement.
{"formula": "TiVRhGa", "space_group": "F-43m", "property": "Bader charges", "method": {"name": "r²SCAN, with Bader's analysis of the density", "program": "our DFT code", "known_error": "In our tests on over 100 crystals, our DFT code's and VASP's mean charges of an element differed by 0.01 e in the median, and by about 0.3 e at most, in perchlorates, where our DFT code's match a calculation with all the electrons."}, "notes": ["A Bader charge is not an oxidation state: in a salt it's usually smaller, and in an alloy it also counts how the atoms share the space.", "Our own script averages the atoms' charges, and gives any maximum of the density on a bond between two like atoms of a non-metal or metalloid to those atoms.", "The remaining notes are on the crystal's structure and ground state.", "r²SCAN can choose the wrong magnetic order, or give one to a crystal that really has none."], "caution": "The crystal's structure or ground state is in some doubt; see the notes after the results.", "structure": {"cell": {"a": 6.132}, "sites": [["Ti", "4a", 0, 0, 0], ["V", "4c", 0.25, 0.25, 0.25], ["Rh", "4d", 0.75, 0.75, 0.75], ["Ga", "4b", 0.5, 0.5, 0.5]], "relaxed_in": "r²SCAN", "starting_structure": "a calculated one from the Alexandria database"}, "values": {"mean_charges_e": {"Ti": 1.26, "V": 0.61, "Rh": -1.63, "Ga": -0.25}, "mean_basin_volumes_Å3": {"Ti": 10.1, "V": 12.1, "Rh": 20.7, "Ga": 14.7}}, "ground_state": {"method": "r²SCAN", "program": "our DFT code", "energy_above_hull_meV_per_atom": 0, "magnetic_order": "ferromagnetic"}, "notes_on_the_results": {"notes": ["The remaining notes are on the crystal's structure and ground state.", "Calculated moments can open a gap as narrow as this crystal's in one that is really a metal, as r²SCAN's do in TaSe₂, though a real gap may also be wider."]}, "run_times": {"this_property": ["Our DFT code, r²SCAN single point with Bader charges (4 atoms, 9×9×9 k-mesh, spin-polarised): 16 s on 4 vCPUs (AMD EPYC)."]}}